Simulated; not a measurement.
{"formula": "RuTa2O7F", "space_group": "Cmmm", "property": "electronic permittivity and Born charges", "method": {"name": "HSE06 perturbation theory, with the ions held, on the structure from r²SCAN, in its magnetic order", "program": "dft", "known_error": "In our tests of HSE06 on 15 magnetic insulators, beside four in which it gave no value or didn't finish, the electronic permittivity was typically 6% from the measured one, and no crystal's mean error was much over 10%, except in two compounds of Eu, whose values were 20 and 51% too high, but no tested crystal had a moment on a 4d or 5d metal."}, "notes": ["The indices and the reflectance, at normal incidence, hold well below the gap and above the vibrations, and the polarisability is by Clausius and Mossotti's relation. A single permittivity is a mean over directions, and the single index and the reflectance follow from the mean electronic permittivity. The principal indices are listed lowest first, and the birefringence is their spread.", "Tensors have x along a and y in the plane of a and b, and a Born tensor is that of the atom at its site's listed position, with a row for each direction of the field. An element's sites are numbered in the structure's order.", "The structure's stability wasn't tested in HSE06.", "The values leave out spin–orbit coupling.", "The remaining notes are on the crystal's structure and ground state.", "The magnetic orders were compared without spin–orbit coupling, which is strong on Ru, and can change which is lowest.", "r²SCAN can choose the wrong magnetic order, or give one to a crystal that really has none."], "caution": "Some of these results are doubtful; see the notes after them.", "structure": {"cell": {"a": 6.441, "b": 10.538, "c": 3.794}, "sites": [["Ru", "2a", 0, 0, 0], ["Ta", "4i", 0, 0.3034, 0], ["O", "2d", 0, 0, 0.5], ["O", "4j", 0, 0.3201, 0.5], ["O", "8p", 0.1873, 0.1464, 0], ["F", "2b", 0.5, 0, 0]], "relaxed_in": "r²SCAN", "starting_structure": "a calculated one, made by putting other elements into a structure from the Materials Project or the Crystallography Open Database and relaxing it with the learned potential PET-OMat"}, "values": {"electronic_permittivity": 8.76, "refractive_index": 2.96, "principal_refractive_indices": [2.203, 2.345, 3.99], "birefringence": 1.787, "reflectance_below_the_gap": 0.245, "electronic_polarisability_Å3_per_formula_unit": 22.2, "electronic_permittivity_tensor": [[4.85, 0, 0], [0, 5.5, 0], [0, 0, 15.9]], "born_charges_e": [{"site": "Ru", "mean": 11.89, "tensor": [[4.61, 0, 0], [0, 8.26, 0], [0, 0, 22.8]]}, {"site": "Ta", "mean": 7.56, "tensor": [[6.97, 0, 0], [0, 6.21, 0], [0, 0, 9.51]]}, {"site": "O1", "mean": -6.53, "tensor": [[-0.59, 0, 0], [0, -0.87, 0], [0, 0, -18.12]]}, {"site": "O2", "mean": -3.42, "tensor": [[-1.4, 0, 0], [0, -1.23, 0], [0, 0, -7.65]]}, {"site": "O3", "mean": -2.99, "tensor": [[-3.57, -1.16, 0], [-0.96, -3.52, 0], [0, 0, -1.88]]}, {"site": "F", "mean": -1.68, "tensor": [[-0.89, 0, 0], [0, -3.26, 0], [0, 0, -0.9]]}]}, "ground_state": {"method": "r²SCAN", "program": "dft", "energy_above_hull_meV_per_atom": 15, "magnetic_order": "antiferromagnetic"}, "notes_on_the_results": {"notes": ["For one entry of the Born tensor of the site Ru, r²SCAN gives 17.82 e and HSE06 gives 22.80 e. So large a difference is rare in our runs, and either calculation's Born charges may be far off, as may any figure that rests on them.", "The DFT code puts the error of ε∞ from its k-points at 0.22, or 2.5% of its mean, which is within the 5% that we allow.", "Where the gap without exact exchange is narrow or closed, as it is here, HSE06's electronic permittivity can be far off.", "The remaining notes are on the crystal's structure and ground state.", "Without a U, the gap in r²SCAN of a compound with moments on an open d shell can be several times too narrow."]}, "run_times": {"this_property": ["HSE06 single point (22 atoms, 32 k-points, spin-polarised): 43 s on 16 vCPUs (Intel Xeon).", "HSE06 DFPT permittivity and Born charges with their ground state (22 atoms, 32 k-points, 192-point k-mesh for the field's response in a reduced basis, 2×2×2 k-mesh for the exact exchange in that response, spin-polarised): 93 min on 32 vCPUs (Intel Xeon).", "Together these used 50 vCPU-hours."]}}